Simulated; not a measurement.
{"formula": "IrSbP", "space_group": "P2_1/c", "property": "point defect", "of": {"defect": "O on P's site"}, "method": {"name": "HSE06 supercell at one k-point, with the atoms held where r²SCAN left them after a search in PBEsol, and corrected for its size", "program": "VASP 6.6.1, with our DFT code for the band gap and the permittivities, and pydefect 0.10.1 for the correction"}, "notes": ["Charges from +1 to −3 were calculated, in a supercell of 72 atoms whose images lie 11.7 Å apart. There, at one mean-value k-point, away from Γ, VASP relaxed 19 defect structures with PBEsol, and then, with r²SCAN, the best at each charge that the defect held. A relaxation stops, often at its first step in the second functional, once it is predicted to gain under 4 meV more in the first or 8 meV in the second, and that gain is counted. One that runs out of steps may have up to 50 meV left. The size correction (after Kumagai and Oba) uses a static permittivity of 24 to 25 by axis.", "Only the nearest neighbours are listed, so longer bonds may be left out."], "caution": "The crystal's structure or ground state is in some doubt; see the notes after the results.", "values": {"host_band_gap_eV": 1.46, "stable_charges": [1, -1], "further_charges_may_be_stable": true, "transition_levels": [{"charges": "+1/-1", "above_valence_band_eV": 0.58, "below_conduction_band_eV": 0.88}]}, "structure": {"cell": {"a": 6.246, "b": 6.19, "c": 6.265, "beta": 112.44}, "sites": [["Ir", "4e", 0.2058, 0.0168, 0.2018], ["Sb", "4e", 0.3434, 0.623, 0.1372], ["P", "4e", 0.1487, 0.136, 0.8254]], "relaxed_in": "r²SCAN", "starting_structure": "a calculated one from the Alexandria database"}, "ground_state": {"method": "r²SCAN", "program": "our DFT code", "energy_above_hull_meV_per_atom": 0, "magnetic_order": "none"}, "notes_on_the_results": {"notes": ["VASP then ran HSE06 on three of the defect's structures and on the perfect cell, with the atoms held. Those are the states that were stable in r²SCAN or might become so, and the hybrid hasn't tested any other charge. The valence-band top is the perfect cell's highest level, moved by r²SCAN's step from its k-point to the true top, and the gap of 1.5 eV is HSE06's by our DFT code. These values leave out spin–orbit coupling, which narrows the ground state's gap by 0.05 eV.", "As the Fermi level rises through the gap, the defect's charge goes from +1 to −1. (+1/−1) lies 0.58 eV above the valence-band top and 0.88 eV below the conduction-band bottom. It takes more than one electron at once, but there the charge 0 lies 0.07 eV higher, so near that a negative U isn't shown.", "Counting from the valence-band top, the study from r²SCAN's energies, in the same gap, has (+1/−1) at 0.70 eV.", "At a charge of +1, it has 2 Ir at 2.18 to 2.34 Å and 1 Sb at 2.21 Å, where P had 3 Ir at 2.36 Å and 1 Sb at 2.56 Å (of which 1 Ir is now 2.66 Å away), and lies 0.3 Å off the site. At a charge of −1, it has 1 Sb at 2.04 Å and 1 Ir at 2.30 Å, where P had 3 Ir at 2.36 Å and 1 Sb at 2.56 Å (of which 2 Ir are now 2.77 to 2.80 Å away), and lies 0.4 Å off the site.", "The remaining notes are on the crystal's structure and ground state.", "Without spin–orbit coupling, a narrow gap in r²SCAN of a compound of Sb, Te, Hg or Tl can be too wide as well as too narrow."], "on_the_method": {"known_error": "Twenty donors' levels were 0.13 eV from measured ones on average, but the eight deeper than 0.1 eV were 0.3 off and the worst 1.2."}}, "run_times": {"this_property": ["Our DFT code, r²SCAN single point (12 atoms, 48 k-points): 11 s on 4 vCPUs (Intel Xeon).", "Our DFT code, HSE06 single point with band energies (12 atoms, 72 k-points, bands at 7 k-points): 3.3 min on 16 vCPUs (AMD EPYC).", "Our DFT code, r²SCAN single point with band energies (12 atoms, 96 k-points, bands at 4 k-points): 18 s on 4 vCPUs (AMD EPYC).", "Our DFT code, r²SCAN DFPT Γ-point phonons, permittivity and Born charges with their ground state (12 atoms, 5×5×5 k-mesh, further k-points of its own for the field's response): 1.9 min on 16 vCPUs (AMD EPYC).", "pydefect, finite-size charge corrections, 23 runs: 2 to 3 s each on 4 vCPUs (AMD EPYC), summing to 52 s.", "Its runs, timed or not, include those on the perfect crystal, and the semilocal search for the defect's structures."]}}